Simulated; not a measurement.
{"formula": "C17H16O2", "space_group": "P2_1", "property": "relaxed structure and formation energy", "method": {"name": "r²SCAN+rVV10", "program": "dft", "known_error": "On molecular and organic crystals with hydrogen in our tests, none with a Hubbard U, it put 14 formation energies 0.1 eV per atom below their measured enthalpies, and made volumes 5% too small, on average. Its competing phases and elements may have used any of our builds. Put on one zero, their energies agreed within 0.13 meV per atom in nine of ten, but about one magnetic run in fifty ended in another state."}, "notes": ["The hull is built from a list of measured and predicted phases of these elements, in the same method. Most of those were relaxed by a learned potential and then loosely by DFT, which in a few left the potential's cell as it was.", "The formation energy leaves out zero-point energy, which matters with so much hydrogen.", "The cohesive energy is relative to free atoms, and not to free molecules.", "An organic compound can lie far above the hull and still keep, since its bonds change only over high barriers.", "The groups are judged by their atoms' distances, and leave out bonds to metals.", "A label such as C1 counts that element's sites, in the structure's order.", "The formation energy is relative to graphite, H₂ molecules and O₂ molecules.", "Our list of phases has no other structure of this formula, so none was compared.", "In a crystal of molecules, the gap in r²SCAN+rVV10 was typically 35 to 45% narrower than by G₀W₀ in our tests."], "values": {"formation_energy_eV_per_atom": -0.133, "energy_above_hull_meV_per_atom": 160, "cohesive_energy_eV_per_atom": 5.11, "band_gap_eV": 3.13, "gap_is_direct": true, "least_direct_gap_eV": 3.13, "density_g_per_cm3": 1.36, "volume_Å3_per_atom": 8.79, "magnetic_order": "none", "covalent_groups_of_non_metals_per_formula_unit": {"C17H16O2": 1}, "dimensions_of_bonding": 0, "is_polar": true, "nearest_neighbours_Å": {"H–O": 0.98, "C–H": 1.08, "C–O": 1.22, "C–C": 1.39}, "neighbours": {"C1, C4, C5, C6, C7, C8, C11, C15 and C17": "1 H at 1.08 to 1.09 Å and 2 C at 1.39 to 1.40 Å (C–C–C 118 to 121°)", "C2": "1 H at 1.10 Å, 1 O at 1.42 Å and 2 C at 1.51 and 1.56 Å", "C3, C9 and C10": "3 C at 1.39 to 1.51 Å", "C12": "4 C (1 at 1.53, 2 at 1.54 and 1 at 1.56 Å)", "C13": "2 H at 1.09 Å (108° apart) and 2 C at 1.50 and 1.54 Å (C–C–C 116°)", "C14": "1 O at 1.22 Å and 2 C at 1.46 and 1.53 Å", "C16": "3 H at 1.09 Å and 1 C at 1.54 Å", "H1, H2, H3, H4, H5, H6, H7, H9, H10, H11, H12, H13, H14, H15 and H16": "1 C at 1.08 to 1.10 Å", "H8": "1 O at 0.98 Å, facing 1 O at 1.81 Å (O–H···O 176°)", "O1": "1 H at 0.98 Å and 1 C at 1.42 Å", "O2": "1 C at 1.22 Å"}, "lowest_mixture_of_other_formulas": [{"formula": "CH4", "space_group": "I-43m", "share_of_atoms": 0.429, "formation_energy_eV_per_atom": -0.258, "structure_is_from": "the Materials Project"}, {"formula": "C", "share_of_atoms": 0.4}, {"formula": "H2O", "space_group": "R-3", "share_of_atoms": 0.171, "formation_energy_eV_per_atom": -1.067, "structure_is_from": "the Materials Project"}], "energy_above_that_mixture_meV_per_atom": 160}, "structure": {"cell": {"a": 6.077, "b": 6.6, "c": 15.428, "beta": 96.06}, "sites": [["C", "2a", -0.0171, -0.0165, 0.443], ["C", "2a", 0.0029, 0.069, 0.7533], ["C", "2a", 0.0104, 0.2408, 0.8185], ["C", "2a", 0.0474, 0.581, 0.6373], ["C", "2a", 0.0876, 0.5165, 0.9551], ["C", "2a", 0.1127, 0.0172, 0.0989], ["C", "2a", 0.1528, 0.8806, 0.1676], ["C", "2a", 0.1884, 0.4763, 0.504], ["C", "2a", 0.2104, 0.2422, 0.872], ["C", "2a", 0.2499, 0.6706, 0.6664], ["C", "2a", 0.2526, 0.3793, 0.9404], ["C", "2a", 0.2486, 0, 0.7561], ["C", "2a", 0.288, 0.7695, 0.7544], ["C", "2a", 0.3564, 0.0873, 0.8422], ["C", "2a", 0.3906, 0.5658, 0.532], ["C", "2a", 0.3572, 0.1109, 0.684], ["C", "2a", 0.4211, 0.661, 0.6127], ["H", "2a", 0.0585, 0.6211, 0.3126], ["H", "2a", 0.0852, 0.0866, 0.3209], ["H", "2a", 0.1154, 0.6251, 0.0078], ["H", "2a", 0.1642, 0.3994, 0.4417], ["H", "2a", 0.1394, 0.9104, 0.464], ["H", "2a", 0.1842, 0.6985, 0.7992], ["H", "2a", 0.2379, 0.1283, 0.0875], ["H", "2a", 0.243, 0.459, 0.1862], ["H", "2a", 0.3084, 0.8848, 0.2091], ["H", "2a", 0.2748, 0.0671, 0.6205], ["H", "2a", 0.3411, 0.275, 0.6898], ["H", "2a", 0.4097, 0.3788, 0.9809], ["H", "2a", 0.42, 0.2279, 0.3646], ["H", "2a", 0.4609, 0.746, 0.7802], ["H", "2a", 0.5247, 0.5614, 0.4911], ["H", "2a", 0.4676, 0.572, 0.3137], ["O", "2a", 0.1318, 0.4071, 0.2218], ["O", "2a", 0.4604, 0.5409, 0.1226]], "relaxed_in": "r²SCAN+rVV10", "before_relaxation": {"source": "a measured one from the Crystallography Open Database", "space_group": "P2_1", "cell": {"a": 6.141, "b": 6.7, "c": 15.774, "beta": 94.47}, "sites": [["C", "2a", 0.0017, 0, 0.4314], ["C", "2a", 0.0157, 0.0657, 0.7588], ["C", "2a", 0.0209, 0.2364, 0.8223], ["C", "2a", 0.0426, 0.5953, 0.6465], ["C", "2a", 0.092, 0.5083, 0.955], ["C", "2a", 0.1052, 0.0091, 0.0966], ["C", "2a", 0.1415, 0.8742, 0.1632], ["C", "2a", 0.1581, 0.4887, 0.5108], ["C", "2a", 0.2156, 0.2377, 0.8736], ["C", "2a", 0.2474, 0.6784, 0.6683], ["C", "2a", 0.2548, 0.3735, 0.9401], ["C", "2a", 0.2583, 0.0004, 0.7589], ["C", "2a", 0.3004, 0.7739, 0.7542], ["C", "2a", 0.3605, 0.0823, 0.8441], ["C", "2a", 0.361, 0.5714, 0.5316], ["C", "2a", 0.3664, 0.1155, 0.689], ["C", "2a", 0.4064, 0.6647, 0.6101], ["H", "2a", 0.0406, 0.6124, 0.299], ["H", "2a", 0.068, 0.1038, 0.3147], ["H", "2a", 0.1135, 0.601, 0.0004], ["H", "2a", 0.1277, 0.4246, 0.4575], ["H", "2a", 0.1414, 0.9425, 0.4452], ["H", "2a", 0.2131, 0.7066, 0.796], ["H", "2a", 0.2154, 0.1032, 0.0858], ["H", "2a", 0.2173, 0.4498, 0.1882], ["H", "2a", 0.2747, 0.8761, 0.1981], ["H", "2a", 0.3003, 0.0747, 0.6331], ["H", "2a", 0.3446, 0.259, 0.6966], ["H", "2a", 0.3895, 0.3733, 0.974], ["H", "2a", 0.4527, 0.2196, 0.376], ["H", "2a", 0.4563, 0.749, 0.7717], ["H", "2a", 0.4704, 0.5648, 0.4923], ["H", "2a", 0.4768, 0.586, 0.3073], ["O", "2a", 0.113, 0.4045, 0.2138], ["O", "2a", 0.4632, 0.532, 0.1212]]}}, "measured": ["Measured at 100 K: a = 6.141 Å, b = 6.700 Å, c = 15.774 Å and β = 94.47° (Gong et al., Chemical Science, 2019; COD 1551084). The relaxed volume is 4.9% smaller. In the measured cell, the relaxed fractional coordinates put every atom but H within 0.25 Å of its measured place, and every H within 0.39 Å. A measured place of H is often rough, above all where it was found with X-rays, which hardly see H and put it too near the atom that it is bonded to."], "notes_on_the_results": {"notes": ["DFT reaches this structure both by itself and after a learned potential has taken the relaxation's first steps. No distortion of lower symmetry was looked for, except any that an order of spins or orbitals brings, so the crystal may be unstable against one.", "The strongest bonds, judged by their lengths, form separate C₁₇H₁₆O₂ groups, and the shortest contact between those is H–O at 1.81 Å. Between atoms other than H it is O–O at 2.78 Å.", "No moments survive from a start with parallel spins.", "The band gap is direct, at a point near k = (0.4, 0, 0.17). The valence bands are as high at the zone-boundary point k = (0.5, 0, −0.5), to within 0.01 eV. Here k is in the reciprocal axes of the conventional cell."]}, "run_times": {"relaxation_and_ground_state": ["The learned potential PET-MAD, first guess at the structure, which DFT may not use (70 atoms): 40 s on 4 vCPUs (AMD EPYC).", "r²SCAN+rVV10 single point, 2 runs (70 atoms, 18 k-points, spin-polarised): 25 to 45 s each on 16 vCPUs (Intel Xeon).", "r²SCAN+rVV10 relaxation, 4 runs (70 atoms): from 26 s (12 k-points, 9 steps) to 94 s (18 k-points, 17 steps) on 16 vCPUs (Intel Xeon), summing to 3.2 min.", "r²SCAN+rVV10 single point with band energies, 2 runs (70 atoms, 18 k-points): 34 s (bands at 33 k-points) and 62 s (bands at 42 k-points) on 16 vCPUs (Intel Xeon).", "Together these used 98 vCPU-minutes."]}}